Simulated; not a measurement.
{"formula": "LaYSc3", "space_group": "C2/m", "property": "magnetic moments under pressure", "method": {"name": "r²SCAN, from cells of slightly less and more volume with the shape and atoms relaxed, at 0 K", "program": "dft", "known_error": "In our tests of r²SCAN on three strongly magnetic metals, the net moment's fall with pressure was within 12% of the measured one in two of them, but three times too small in YFe₂, and in 29 crystals whose d ln m/d ln V was 1 or more, another meta-GGA found no magnetic order in half, and typically differed by a factor of two in the rest."}, "caution": "The crystal's structure or ground state is in some doubt; see the notes after the results.", "structure": {"cell": {"a": 16.145, "b": 5.424, "c": 6.666, "beta": 82.11}, "sites": [["La", "4i", 0.1172, 0, 0.0631], ["Y", "4i", 0.2998, 0, 0.6361], ["Sc", "4i", 0.0909, 0, 0.5693], ["Sc", "4i", 0.315, 0, 0.1508], ["Sc", "4i", 0.4998, 0, 0.2599]], "relaxed_in": "r²SCAN", "starting_structure": "a calculated one from the Alexandria database"}, "values": {"log_moment_slope_with_log_volume": 12.0, "hydrostatic_bulk_modulus_GPa": 42.8}, "ground_state": {"method": "r²SCAN", "program": "dft", "energy_above_hull_meV_per_atom": 103, "magnetic_order": "ferromagnetic", "kind_of_order_is_decided_in_this_method": false}, "notes_on_the_results": {"notes": ["With 2% less and more volume (steps of 0.02 in ln V), and the shape and atoms relaxed, in the same magnetic order, the pressure changes by +0.88 and −0.83 GPa, which is a bulk modulus of 42.8 GPa. Each 1% of volume changes a by 0.34%, b by 0.28% and c by 0.35%, and the angles too.", "The integral of the spin density's size, which is 0.15 μB per atom, changes by −24.59% when squeezed and by +23.51% when stretched, so d ln m/d ln V is 12.02. The net moment changes by −0.015 and −0.010 μB per formula unit.", "The remaining notes are on the crystal's structure and ground state.", "The crystal's relaxation moved far from the starting structure.", "The magnetic order is undecided, since the lowest states are too close to rank with confidence. DFT often gives a metal weak moments that the real one lacks, so this one's may not be real."]}, "run_times": {"this_property": ["r²SCAN relaxation in a fixed cell, 9 runs (10 atoms, 324 k-points, spin-polarised): from 51 s (1 step) to 3.4 min (5 steps) on 16 vCPUs (AMD EPYC), summing to 18 min."]}}